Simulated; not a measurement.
{"formula": "Hf6CO", "space_group": "C2/m", "property": "relaxed structure and formation energy", "method": {"name": "r²SCAN", "program": "dft", "known_error": "On alloys and other crystals with few anions or none in our tests, it missed measured formation enthalpies by 0.05 eV per atom and volumes by 1.5% on average. Its competing phases and elements may have used any of our builds. Put on one zero, their energies agreed within 0.13 meV per atom in nine of ten, but about one magnetic run in fifty ended in another state."}, "notes": ["A learned potential took the relaxation's first steps, and DFT finished it. No distortion of lower symmetry was looked for, except any that an order of spins or orbitals brings, so the crystal may be unstable against one.", "The values with spin–orbit coupling rest on a further run, with no atom moved. All the others leave it out.", "The hull is built from a list of measured and predicted phases of these elements, in the same method. Most of those were relaxed by a learned potential and then loosely by DFT, which in a few left the potential's cell as it was.", "In our tests the cohesive energies of 22 transition metals missed by 0.4 eV per atom on average, and a compound carries its elements' errors in proportion.", "The states at the Fermi level are averaged over about 0.1 eV.", "A label such as Hf1 counts that element's sites, in the structure's order.", "The formation energy is relative to hcp Hf, graphite and O₂ molecules."], "values": {"formation_energy_eV_per_atom": -0.938, "energy_above_hull_meV_per_atom": 97, "cohesive_energy_eV_per_atom": 7.02, "band_gap_eV": 0.0, "states_at_fermi_level_per_eV_per_atom": 0.52, "unenhanced_sommerfeld_coefficient_mJ_per_K2_per_mol_of_atoms": 1.22, "density_g_per_cm3": 12.91, "volume_Å3_per_atom": 17.67, "magnetic_order": "none", "formation_energy_with_spin_orbit_eV_per_atom": -0.938, "band_gap_with_spin_orbit_eV": 0.0, "states_at_fermi_level_with_spin_orbit_per_eV_per_atom": 0.52, "dimensions_of_bonding": 3, "is_polar": false, "nearest_neighbours_Å": {"Hf–C": 2.23, "Hf–O": 2.25}, "neighbours": {"Hf1": "1 C at 2.23 Å, 1 O at 2.26 Å (C–Hf–O 180°) and 12 Hf at 3.17 to 3.28 Å", "Hf2": "1 C at 2.25 Å, 1 O at 2.25 Å (C–Hf–O 94°) and 12 Hf at 3.08 to 3.28 Å", "C": "6 Hf (2 at 2.23 and 4 at 2.25 Å) [CHf₆ octahedron, angles 86 to 94°]", "O": "6 Hf (4 at 2.25 and 2 at 2.26 Å) [OHf₆ octahedron, angles 86 to 94°]"}, "lowest_mixture_of_other_formulas": [{"formula": "Hf6O", "space_group": "P-31c", "share_of_atoms": 0.636, "formation_energy_eV_per_atom": -0.865, "structure_is_by_analogy": true}, {"formula": "Hf3C2", "space_group": "Fddd", "share_of_atoms": 0.312, "formation_energy_eV_per_atom": -0.929, "structure_is_from": "Alexandria"}, {"formula": "HfO2", "space_group": "P2_1/c", "share_of_atoms": 0.051, "formation_energy_eV_per_atom": -3.802, "structure_is_from": "the Materials Project"}], "energy_above_that_mixture_meV_per_atom": 97}, "structure": {"cell": {"a": 5.57, "b": 9.577, "c": 5.566, "beta": 107.81}, "sites": [["Hf", "4i", 0.2482, 0, 0.7516], ["Hf", "8j", 0.2492, 0.1609, 0.2505], ["C", "2a", 0, 0, 0], ["O", "2d", 0, 0.5, 0.5]], "relaxed_in": "r²SCAN", "before_relaxation": {"source": "a calculated one from the Alexandria database", "space_group": "C2/m", "cell": {"a": 5.595, "b": 9.589, "c": 5.592, "beta": 108.07}, "sites": [["Hf", "4i", 0.248, 0, 0.752], ["Hf", "8j", 0.2489, 0.1609, 0.2497], ["C", "2a", 0, 0, 0], ["O", "2d", 0, 0.5, 0.5]]}}, "notes_on_the_results": {"notes": ["Another structure of this formula, one from Alexandria in space group P-31c, lies 54 meV per atom below the crystal. That structure has a formation energy of −0.992 eV per atom and 17.7 Å³ per atom, and is listed with 16 atoms in its primitive cell. On its own mesh of k-points, that structure's gap is zero in r²SCAN.", "No lower state came from starting with parallel spins."]}, "run_times": {"relaxation_and_ground_state": ["The learned potential PET-MAD, first guess at the structure, which DFT may not use (8 atoms): 12 s on 4 vCPUs (AMD EPYC).", "r²SCAN single point, 4 runs (8 atoms): from 14 s (240 k-points, light settings) to 32 s (240 k-points, spin-polarised, light settings) on 4 vCPUs (AMD EPYC), summing to 93 s.", "r²SCAN single point (8 atoms, 648 k-points): 15 s on 16 vCPUs (AMD EPYC).", "r²SCAN relaxation (8 atoms, 288 k-points, 5 steps): 14 s on 16 vCPUs (AMD EPYC).", "r²SCAN single point with band energies (8 atoms, 288 k-points, bands at 452 k-points): 20 s on 16 vCPUs (AMD EPYC).", "r²SCAN single point with density of states (8 atoms, 135 k-points, 1,080-point k-mesh for the density of states): 15 s on 16 vCPUs (AMD EPYC).", "r²SCAN+SOC single point with density of states (8 atoms, 135 k-points, 1,080-point k-mesh for the density of states): 47 s on 16 vCPUs (AMD EPYC).", "Together these used 37 vCPU-minutes."]}}